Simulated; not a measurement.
{"formula": "C12H10Br2FeN2O6", "space_group": "P2_1/c", "property": "electronic permittivity and Born charges", "method": {"name": "HSE06 perturbation theory, with the ions held, on the structure from r²SCAN+rVV10, in its magnetic order", "program": "dft", "known_error": "In our tests of HSE06 on 15 magnetic insulators, beside four in which it gave no value or didn't finish, the electronic permittivity was typically 6% from the measured one, and no crystal's mean error was much over 10%, except in two compounds of Eu, whose values were 20 and 51% too high, but no tested crystal was molecular or hydrogen-bonded or was made of layers or chains."}, "notes": ["The indices and the reflectance, at normal incidence, hold well below the gap and above the vibrations, and the polarisability is by Clausius and Mossotti's relation. A single permittivity is a mean over directions, and the single index and the reflectance follow from the mean electronic permittivity. The principal indices are listed lowest first, and the birefringence is their spread.", "Tensors have x along a and y in the plane of a and b, and a Born tensor is that of the atom at its site's listed position, with a row for each direction of the field. An element's sites are numbered in the structure's order.", "The structure's stability wasn't tested in HSE06.", "The remaining notes are on the crystal's structure and ground state.", "Without a U, the gap in r²SCAN+rVV10 of a compound with moments on an open d shell can be several times too narrow.", "r²SCAN+rVV10 can choose the wrong magnetic order, or give one to a crystal that really has none."], "caution": "Some of these results are doubtful; see the notes after them.", "structure": {"cell": {"a": 10.179, "b": 9.935, "c": 6.927, "beta": 96.14}, "sites": [["N", "4e", 0.1485, 0.1502, 0.9843], ["H", "4e", 0.0139, 0.2068, 0.3736], ["H", "4e", 0.1611, 0.7296, 0.4607], ["H", "4e", 0.1687, 0.6243, 0.2877], ["H", "4e", 0.2994, 0.0204, 0.0851], ["H", "4e", 0.3947, 0.057, 0.6017], ["Fe", "2a", 0, 0, 0], ["C", "4e", 0.1138, 0.2227, 0.4398], ["C", "4e", 0.1533, 0.5262, 0.9328], ["C", "4e", 0.1989, 0.1146, 0.4796], ["C", "4e", 0.2735, 0.125, 0.0575], ["C", "4e", 0.3268, 0.1393, 0.5655], ["C", "4e", 0.3642, 0.2278, 0.0976], ["O", "4e", 0.0696, 0.5459, 0.7881], ["O", "4e", 0.1407, 0.6355, 0.4178], ["O", "4e", 0.2016, 0.6186, 0.0438], ["Br", "4e", 0.4623, 0.6838, 0.2976]], "relaxed_in": "r²SCAN+rVV10", "starting_structure": "a measured one from the Crystallography Open Database"}, "values": {"electronic_permittivity": 3.06, "refractive_index": 1.75, "principal_refractive_indices": [1.568, 1.798, 1.871], "birefringence": 0.303, "reflectance_below_the_gap": 0.074, "electronic_polarisability_Å3_per_formula_unit": 33.9, "electronic_permittivity_tensor": [[3.25, 0, 0.45], [0, 3.23, 0], [0.45, 0, 2.71]], "born_charges_e": [{"site": "N", "mean": -0.39, "tensor": [[-0.41, 0.12, -0.14], [0.16, -0.34, 0.01], [-0.08, -0.01, -0.42]]}, {"site": "H1", "mean": 0.18, "tensor": [[0.17, 0.02, 0], [0.03, 0.17, -0.01], [-0.02, -0.01, 0.19]]}, {"site": "H2", "mean": 0.82, "tensor": [[0.47, 0.13, 0.1], [0.21, 1.63, 0.48], [0.09, 0.25, 0.35]]}, {"site": "H3", "mean": 0.67, "tensor": [[0.55, -0.06, -0.13], [-0.14, 0.35, 0.28], [-0.16, 0.15, 1.1]]}, {"site": "H4", "mean": 0.16, "tensor": [[0.14, 0.03, -0.02], [0.04, 0.18, 0.08], [-0.02, 0.07, 0.15]]}, {"site": "H5", "mean": 0.19, "tensor": [[0.13, -0.06, 0.02], [-0.01, 0.26, -0.07], [0.01, -0.07, 0.17]]}, {"site": "Fe", "mean": 2.12, "tensor": [[1.95, -0.3, 0.39], [-0.21, 1.76, 0.35], [0.14, 0.16, 2.65]]}, {"site": "C1", "mean": 0.11, "tensor": [[0.19, -0.04, 0.07], [0.11, 0.03, -0.08], [0.08, -0.07, 0.1]]}, {"site": "C2", "mean": 2.06, "tensor": [[1.21, -0.16, 1.11], [-0.12, 2.76, 0.4], [1.36, 0.28, 2.21]]}, {"site": "C3", "mean": -0.25, "tensor": [[-0.18, -0.05, -0.16], [-0.23, -0.45, -0.11], [-0.2, -0.06, -0.12]]}, {"site": "C4", "mean": 0.02, "tensor": [[-0.23, -0.07, -0.06], [0.16, 0.21, 0.05], [-0.16, -0.02, 0.06]]}, {"site": "C5", "mean": -0.06, "tensor": [[-0.18, -0.05, -0.07], [0, 0.02, 0.11], [-0.06, 0, -0.01]]}, {"site": "C6", "mean": 0.31, "tensor": [[1.14, -0.19, 0.49], [-0.48, -0.37, -0.17], [0.56, -0.04, 0.15]]}, {"site": "O1", "mean": -1.57, "tensor": [[-1.29, 0.34, -0.9], [0.25, -1.17, -0.02], [-1.04, 0.29, -2.26]]}, {"site": "O2", "mean": -1.36, "tensor": [[-1.22, -0.17, 0], [-0.13, -1.64, -0.23], [0.14, -0.07, -1.22]]}, {"site": "O3", "mean": -1.73, "tensor": [[-1.09, -0.29, -0.38], [-0.09, -2.42, -0.46], [-0.47, -0.73, -1.69]]}, {"site": "Br", "mean": -0.19, "tensor": [[-0.39, -0.11, -0.12], [-0.13, -0.11, -0.01], [-0.11, -0.06, -0.08]]}]}, "ground_state": {"method": "r²SCAN+rVV10", "program": "dft", "energy_above_hull_meV_per_atom": 238, "magnetic_order": "ferromagnetic", "kind_of_order_is_decided_in_this_method": false}, "notes_on_the_results": {"notes": ["Light that passes straight through the layers has indices of 1.606 and 1.798, which differ by 0.192.", "Where the gap without exact exchange is narrow or closed, as it is here, HSE06's electronic permittivity can be far off.", "The remaining notes are on the crystal's structure and ground state.", "Its volume ends 5% smaller than in the measured structure from which it began. The calculation leaves out thermal and zero-point expansion.", "The magnetic order is undecided, since the lowest states are too close to rank with confidence."]}, "run_times": {"this_property": ["HSE06 single point (66 atoms, 16 k-points, spin-polarised): 1.9 min on 16 vCPUs (AMD EPYC).", "HSE06 DFPT permittivity and Born charges with their ground state (66 atoms, 16 k-points, further k-points of its own for the field's response, spin-polarised): 12 min on 32 vCPUs (AMD EPYC).", "Together these used 6.7 vCPU-hours."]}}